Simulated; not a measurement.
{"formula": "Cs3TmSc2Te6", "space_group": "C2/m", "property": "refractive index and optical absorption", "method": {"name": "r²SCAN+rVV10 by independent particles, moved to HSE06's gap, without excitons, local fields, phonons or spin–orbit coupling", "program": "our DFT code", "known_error": "We have no test with 4f electrons held in the core, and in our tests on 54 other crystals with direct gaps over 1.2 eV, it missed the refractive index measured below the gap by 3% on average."}, "notes": ["If p, d or f levels of Te form a band edge, spin–orbit coupling mixes them, which can brighten a weak or forbidden transition, though not one that parity forbids, and can shrink the spread between polarisations. The 4f electrons of Tm are held in the core, so every transition from or to them is missing, and the real crystal can absorb light below these onsets.", "The onsets share the error of HSE06's gap. In our tests on six semiconductors with 4f electrons in the core, HSE06's gap was narrower than the measured one, mostly an edge of absorption, by 0.35 eV on average and by up to 0.6.", "The remaining notes are on the crystal's structure and ground state.", "Tm is calculated as trivalent, with its 4f electrons held in the core, so their moment and levels are left out. Its PAW file is pslibrary's, regenerated with an added f projector that was set by agreement with VASP.", "Tm's empty 4f level may really lie below the conduction band, and narrow the gap.", "The gap in r²SCAN+rVV10 is typically 20 to 30% too narrow, by our tests.", "With spin–orbit coupling a gap in r²SCAN+rVV10 is usually too narrow, so it needn't be nearer the real one than the gap without.", "The ground state's values with spin–orbit coupling are our DFT code's without it, plus the changes that VASP finds in r²SCAN, since our DFT code can't add it with our PAW files that hold 4f electrons in the core."], "caution": "Some of these results are doubtful; see the notes after them.", "structure": {"cell": {"a": 7.551, "b": 13.077, "c": 9.159, "beta": 105.96}, "sites": [["Cs", "2a", 0, 0, 0], ["Cs", "4g", 0, 0.3364, 0], ["Tm", "2d", 0, 0.5, 0.5], ["Sc", "4h", 0, 0.167, 0.5], ["Te", "4i", 0.2198, 0, 0.6834], ["Te", "8j", 0.2322, 0.3294, 0.6848]], "relaxed_in": "r²SCAN+rVV10", "starting_structure": "a calculated one from the Alexandria database"}, "values": {"refractive_index_at_long_wavelengths": 2.57, "electronic_permittivity": 6.61, "refractive_index_at_589_nm": 2.99, "refractive_index_at_589_nm_by_polarisation": {"perpendicular to the ab plane": 2.74, "along b": 3.11, "along a": 3.11}, "birefringence_at_long_wavelengths": 0.151, "birefringence_at_589_nm": 0.369, "abbe_number": null, "onset_of_direct_absorption_at_1_per_μm_eV": 2.36, "onset_above_band_gap_eV": 0.71, "onset_of_direct_absorption_at_10_per_μm_eV": 2.49, "direct_absorption_at_589_nm_per_μm": 0, "efficiency_of_an_ideal_solar_cell_0.5_μm_thick_by_direct_absorption_percent": 10.1}, "ground_state": {"method": "r²SCAN+rVV10", "program": "our DFT code", "energy_above_hull_meV_per_atom": 4, "magnetic_order_without_4f_moments": "none"}, "notes_on_the_results": {"notes": ["Every transition is moved up by 0.52 eV, which makes the least direct gap 2.27 eV, as in HSE06. The band gap in HSE06 is 1.65 eV, and without phonons nothing is absorbed between the two.", "The transition across r²SCAN+rVV10's least direct gap, at Γ, is weak: its Kane energy 2|p|²/m is 0.34 eV, as a mean over polarisations. That is summed over the 2 transitions within about 0.03 eV of the lowest. The first transition at that point whose mean Kane energy is 1 eV or more lies 0.11 eV higher.", "Some polarisation reaches 1 per μm at 2.35 eV, and at 2.61 eV all of them do, a spread of 0.26 eV. The first polarisation lies along a and the last perpendicular to the ab plane, 89° apart.", "Up to 9 eV, the mean ε₂, smoothed by 0.1 eV, has peaks of 7.7 at 3.0 eV, 7.1 at 4.5 eV and 8.0 at 6.5 eV.", "The mean index rises by 0.5988 from 656 to 486 nm, for an Abbe number of 3.3, which doesn't count, since the crystal absorbs at or near those wavelengths.", "Sunlight (AM1.5G) offers 24.1 mA/cm² above the band gap of 1.65 eV, of which a film 500 nm thick on a mirror, with no reflection at its front, absorbs 8.3 by direct transitions. With only the radiative loss of a perfect absorber with that gap, a film's efficiency would be 10.1%. With so indirect a gap a real film also absorbs with a phonon's help, as silicon does, and could be far more efficient.", "Spin–orbit coupling, which is left out, narrows the least direct gap by an estimated 0.29 eV, and may move the onsets by as much. The absorption at 589 nm could then be much stronger.", "The remaining notes are on the crystal's structure and ground state.", "The ground state's band edges weren't searched for again with spin–orbit coupling, so its gap with that may be too wide."]}, "run_times": {"this_property": ["Our DFT code, HSE06 single point with band energies (12 atoms, 36 k-points, bands at 6 k-points): 3.9 min on 32 vCPUs (Intel Xeon).", "Our DFT code, r²SCAN+rVV10 single point with independent-particle optics (12 atoms, 45 k-points, 167 bands, k·p interpolation between the k-points): 3.3 min on 4 vCPUs (Intel Xeon).", "Our DFT code, r²SCAN+rVV10 single point with independent-particle optics (12 atoms, 45 k-points, 1 k-point for the optics, 40 empty bands): 82 s on 4 vCPUs (Intel Xeon).", "Together these used 2.4 vCPU-hours."]}}